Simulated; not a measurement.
{"formula": "K3Nb(O2)4", "space_group": "I-42m", "property": "lattice thermal conductivity", "of": {"temperature_K": 600}, "method": {"name": "the phonons' Boltzmann equation by relaxation times, with three-phonon and isotope scattering, and wave-like tunnelling between branches, on forces from r²SCAN", "program": "The DFT code and phono3py 4.13, with our own scripts for the force constants", "known_error": "In our tests near 300 K, some in PBEsol, crystals that were too anharmonic for this method or had imaginary modes came out at 0.3 to 4 times the measured value."}, "notes": ["The crystal is taken as perfectly ordered, and any mixing of its elements on one kind of site, as in a solid solution, would usually lower the conductivity, and greatly if their masses differ widely.", "An element's sites are numbered in the order in which the structure lists them.", "Wavevectors q are in the reciprocal axes of the conventional cell.", "The remaining notes are on the crystal's structure and ground state.", "In a wide-gap oxide of Ti, V, Nb, Ta, Mo or W, the gap in r²SCAN is typically 0 to 15% below the measured edge of absorption, by our tests."], "caution": "Some of these results are doubtful; see the notes after them.", "structure": {"cell": {"a": 6.814, "c": 7.749}, "sites": [["K", "2a", 0, 0, 0], ["K", "4d", 0, 0.5, 0.25], ["Nb", "2b", 0, 0, 0.5], ["O", "8i", 0.1402, 0.1402, 0.309], ["O", "8i", 0.2127, 0.2127, 0.478]], "relaxed_in": "r²SCAN", "starting_structure": "a calculated one from the Materials Project"}, "values": {"conductivity_W_per_m_K": null}, "ground_state": {"method": "r²SCAN", "program": "dft", "energy_above_hull_meV_per_atom": 95, "magnetic_order": "none"}, "notes_on_the_results": {"notes": ["The conductivity isn't settled, since the fitted force constants give imaginary phonons, among them one of 13i cm⁻¹ at the zone-boundary point q = (0, 0, 1) (in the Brillouin zone of I-42m), moving the atoms mostly along c, with 86% of its kinetic energy on K (86% on K2) and 14% on O (11% on O2), so the crystal may be unstable at 0 K in this method, though the error from the fit or the k-points can be as large in a soft mode.", "With the imaginary modes simply left out, phono3py gives 0.73 W/(m K) at 600 K, as a mean over directions, with principal values from 0.66 to 0.77. That is by relaxation times and tunnelling, and without four-phonon scattering. It may be far off, and counts as no value. In our test in DFT, five real crystals with modes of up to 110i cm⁻¹ came out at 0.3 to 1.9 times their measured conductivities.", "Its harmonic spectrum, by frozen waves, leaves it unsettled whether any mode is imaginary. The lowest came out at 7i cm⁻¹ at the zone-boundary point q = (0, 0, 1)."]}, "run_times": {"this_property": ["Drawing of randomly displaced supercells: 2 s on 4 vCPUs (AMD EPYC).", "r²SCAN single point, 114 runs: from 5 s (36 atoms, 2×2×2 k-mesh) to 50 s (60 atoms, 2×2×2 k-mesh) on 4 vCPUs, summing to 32 min.", "r²SCAN single point, 8 runs (2×2×2 k-mesh): from 7 s to 16 s (both of those: 60 atoms) on 16 vCPUs, summing to 79 s.", "r²SCAN DFPT permittivity and Born charges with their ground state (12 atoms, 75 k-points, further k-points of its own for the field's response): 13 s on 16 vCPUs (AMD EPYC).", "phono3py, harmonic phonons, after a fit of force constants to given forces (12 atoms, 686 q-points): 2.0 min on 16 vCPUs (AMD EPYC).", "phono3py, phonon Boltzmann transport by relaxation times with three-phonon scattering, after a fit of force constants to given forces (12 atoms, 686 q-points): 2.2 min on 16 vCPUs (AMD EPYC).", "Together these used 3.7 vCPU-hours."]}}